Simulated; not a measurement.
{"formula": "MgWO4", "space_group": "P2/c", "property": "the optical frequencies, with the atoms that move in each", "method": {"name": "lattice dynamics at Γ, starting from the crystal as relaxed in r²SCAN+D4", "program": "our DFT code", "run_in": "r²SCAN+D4", "as_run": ["Our DFT code calculated the vibrations at Γ from displacements in r²SCAN+D4, for the relaxed crystal."], "in_general": "The harmonic frequencies at the zone centre of the primitive cell are calculated in the ground state's own method and magnetic order, for a metal or an insulator. They leave out the longitudinal shift, anharmonicity and the rest of the zone, so they can't show that a crystal is stable. Against 15 or more crystals' measurements, r²SCAN's and HSE06's highest frequency was typically 2 or 3% off, more if soft. Our DFT code gives the force constants, or VASP the forces on displaced atoms, from which our own scripts take them. The scripts impose the crystal's symmetry and the acoustic sum rule, and find the modes."}, "notes": ["Our DFT code calculated the vibrations at Γ from displacements in r²SCAN+D4, for the relaxed crystal."], "values": {"lowest_optical_vibration_at_Γ_in_cm⁻¹": 100, "highest_vibration_at_Γ_without_the_longitudinal_shift_in_cm⁻¹": 926}, "structure": {"cell": {"a": 4.671, "b": 5.669, "c": 4.912, "beta": 90.47}, "sites": [["Mg", "2e", 0, 0.1709, 0.25], ["W", "2f", 0.5, 0.683, 0.25], ["O", "4g", 0.2427, 0.1221, 0.599], ["O", "4g", 0.2833, 0.3927, 0.0636]], "relaxed_in": "r²SCAN+D4", "starting_structure": "a measured one from the Crystallography Open Database"}, "notes_on_the_results": {"notes": ["Optical vibrations at Γ in cm⁻¹, each with the element that has the largest share of its kinetic energy: 100 (90% W), 154 (80% W), 187 (52% W), 199 (71% O), 221 (58% O), 245 (76% O), 272 (80% Mg), 273 (81% Mg), 277 (88% O), 289 (48% Mg), 302 (66% O), 308 (75% Mg), 320 (95% O), 339 (92% O), 350 (90% O), 362 (68% Mg), 365 (94% O), 370 (64% Mg), 403 (70% O), 428 (96% O), 450 (97% O), 474 (93% O), 513 (96% O), 518 (97% O), 556 (98% O), 573 (89% O), 683 (97% O), 688 (96% O), 722 (97% O), 789 (89% O), 818 (92% O), 879 (99% O), 926 (96% O). In a polar crystal these are the transverse frequencies.", "Each element's frequency in cm⁻¹, if one of its atoms moved in every primitive cell, all in step, with the other atoms held, as a root mean square over sites and directions: Mg 310, W 259 and O 532. The root mean square of all the frequencies at Γ, with the three acoustic ones as zero, is 465 cm⁻¹."]}, "run_times": {"this_calculation": ["Our DFT code, r²SCAN+D4 finite-difference Γ-point phonons with their ground state (12 atoms, 72 k-points): 7.3 min on 16 vCPUs (Intel Xeon)."]}}